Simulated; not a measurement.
{"formula": "GaSb", "space_group": "F-43m", "property": "a dopant's or impurity's charge states, levels and formation energy", "of": {"defect": "C on Ga's site"}, "series": ["Guests on Ga's site in GaSb (F-43m)", "C on Ga's site in different crystals"], "results": {"r²SCAN+rVV10": {"method": {"name": "r²SCAN+rVV10 supercell at one k-point, searched from several starting structures in PBEsol, corrected for its size, and set against HSE06's band edges, with the energies of the states that are stable or nearly so from a larger supercell of 128 atoms at four k-points", "program": "VASP 6.6.1 for the supercells and the alignment of the band edges, and our DFT code for the host's permittivities, gap in HSE06 and competing phases, with our own scripts for the search, the relaxations and the size correction", "known_error": "As it's run here, 16 levels of single donors were 0.12 eV from measured ones on average, or 39% of their mean depth. It gave no value for 4 more, which may be the harder ones. The tests of the method as it's run here weren't blind: the calculation, and our rules for which values count, were refined after results on those cases had been seen, though nothing was fitted to them. With earlier builds and no larger supercell, a blind test missed our pass mark on 20 donors, whose depths were 0.15 eV from measured ones on average (75% of the mean depth). Formation energies were checked only for 8 interstitial 3d metals in Si, and were 0.43 eV (16%) from measured ones on average, and mostly too low.", "formation_energies": "They are VASP's, all raised by 0.07 eV, which is our DFT code's difference from it on single points at a charge of 0, each with its own elements. That is because VASP's PAW files here are lighter."}, "values": {"host_band_gap_in_HSE06_eV": 0.88, "stable_charges": [1, 0, -1], "transition_levels": [{"charges": "+1/0", "above_valence_band_eV": null, "below_conduction_band_eV": null}, {"charges": "0/-1", "above_valence_band_eV": 0.7, "below_conduction_band_eV": 0.18}], "formation_energy_with_fermi_level_at_valence_band_top_eV": {"+1": null, "0": 4.11, "-1": 4.81, "-2": 6.45}, "formation_energy_with_fermi_level_in_mid_gap_eV": 4.11, "growth_for_these_energies": {"favours_the_defect": "most", "chemical_potentials_from_elements_at_0_K_eV": {"C": 0.0, "Ga": -0.42}, "in_equilibrium_with": ["elemental C", "elemental Sb"]}, "unpaired_electrons": {"+1": 0, "0": 1, "-1": 0}}, "bader_charges": {"method": "Bader's partition of r²SCAN+rVV10's density in our DFT code, on VASP's structures and spins, in units of e. They are usually much smaller than formal charges.", "by_the_cell's_charge": {"+1": {"guest": -1.06, "atom_that_it_replaces": 0.37, "nearest_neighbours": [{"element": "Sb", "count": 4, "mean_charge": 0.06, "in_the_perfect_crystal": -0.37}]}, "0": {"guest": -1.0, "atom_that_it_replaces": 0.37, "nearest_neighbours": [{"element": "Sb", "count": 4, "mean_charge": 0.01, "in_the_perfect_crystal": -0.37}]}, "−1": {"guest": -0.95, "atom_that_it_replaces": 0.37, "nearest_neighbours": [{"element": "Sb", "count": 4, "mean_charge": -0.03, "in_the_perfect_crystal": -0.37}]}}}, "second_code": {"method": "Our DFT code repeated the stable states in r²SCAN+rVV10 as single points on VASP's structures and spins, with its own PAW files and its own energies of the elements. It then searched each for a lower electronic state, with the spin free and the atoms held. The structures, the band edges, any change in a larger supercell and any hydrogen-like estimate are taken from the first calculation, so those aren't checked.", "levels_above_valence_band": {"(0/−1)": {"VASP_eV": 0.7, "dft_eV": 0.71, "difference_as_percent_of_the_gap": 1.3}}, "formation_energy_from_the_elements_in_mid_gap": {"VASP_eV": 4.45, "dft_eV": 4.52, "difference_as_percent": 1.6}, "search_by_charge": {"+1": "It found no state more than 0.05 eV lower.", "0": "It found no state more than 0.05 eV lower.", "−1": "It found no state more than 0.05 eV lower."}}}, "HSE06": {"method": {"name": "HSE06 supercell at one k-point, with the atoms relaxed from where r²SCAN+rVV10 left them after a search in PBEsol, and corrected for its size, with r²SCAN+rVV10's changes of energy in a larger supercell of 128 atoms at four k-points", "program": "Our DFT code, after the semilocal runs in VASP 6.6.1, with our own scripts for the search, the relaxations and the size correction", "known_error": "As it's run here, 19 levels of single donors were 0.10 eV from measured ones on average, or 32% of their mean depth. It gave no value for 1 more, which may be the harder ones. The tests of the method as it's run here weren't blind: the calculation, and our rules for which values count, were refined after results on those cases had been seen, though nothing was fitted to them. With an earlier build of VASP, no larger supercell and the atoms held, a blind test missed our pass mark on 20 donors, whose depths were 0.13 eV from measured ones on average (59% of the mean depth)."}, "values": {"host_band_gap_eV": 0.88, "stable_charges": [1, 0, -1], "transition_levels": [{"charges": "+1/0", "above_valence_band_eV": 0.48, "below_conduction_band_eV": 0.4}, {"charges": "0/-1", "above_valence_band_eV": 0.75, "below_conduction_band_eV": 0.13}], "capture_of_a_carrier": {"check_of_the_relaxation_energy": {"method": "r²SCAN+rVV10 in VASP, on its own structures, corrected for each cell's size", "in_the_first_supercell_at_one_k_point_eV": 0.09, "in_128_atoms_with_four_k_points_eV": 0.07}, "charge_before": 0, "captures": "hole", "zero_phonon_line_eV": 0.48, "relaxation_energy_eV": 0.11, "mean_phonon_energy_meV": 22, "huang_rhys_factor": 5.0, "classical_barrier_to_nonradiative_capture_eV": 0.33, "emission_peak_if_radiative_eV": 0.37, "emission_width_at_300_K_eV": 0.18}}}, "DD-RSH-CAM": {"method": {"name": "DD-RSH-CAM supercell at one k-point, with the atoms relaxed from where r²SCAN+rVV10 left them after a search in PBEsol, and corrected for its size, with r²SCAN+rVV10's changes of energy in a larger supercell of 128 atoms at four k-points", "program": "Our DFT code, after the semilocal runs in VASP 6.6.1, with our own scripts for the search, the relaxations and the size correction", "known_error": "As it's run here, 20 levels of single donors were 0.15 eV from measured ones on average, or 50% of their mean depth, and mostly too deep. The tests of the method as it's run here weren't blind: the calculation, and our rules for which values count, were refined after results on those cases had been seen, though nothing was fitted to them. With an earlier build of VASP, no larger supercell and the atoms held, a blind test missed our pass mark on 17 donors, whose depths were 0.19 eV from measured ones on average (79% of the mean depth)."}, "values": {"host_band_gap_eV": 1.01, "stable_charges": [1, 0, -1], "transition_levels": [{"charges": "+1/0", "above_valence_band_eV": 0.39, "below_conduction_band_eV": 0.62}, {"charges": "0/-1", "above_valence_band_eV": 0.66, "below_conduction_band_eV": 0.35}]}}}, "formation_energy_from_the_elements_in_mid_gap": {"about": "The guest comes from its element at 0 K, and any atom that it replaces returns to its own, so no compound limits their chemical potentials. The Fermi level is in the middle of HSE06's gap, and each method has its own lowest charge there. The elements have r²SCAN's structures and magnetic orders in each method, but for weak moments and moves worth under 0.05 eV, and any change that r²SCAN found in a larger supercell is added in each. Unless it's noted otherwise, the r²SCAN and rev-vdW-DF2 values are VASP's, shifted by our DFT code's difference from it on single points in r²SCAN. The HSE06 value comes from the same code and supercells as its levels, with no dispersion forces. The rev-vdW-DF2 value comes from single points in VASP on r²SCAN's structures and spins, at each charge within 0.5 eV of the lowest in r²SCAN. HSE06's and rev-vdW-DF2's formation energies haven't been checked against measurements. The charge in mid-gap is 0 in r²SCAN+rVV10, +1 in HSE06, 0 in rev-vdW-DF2.", "r²SCAN+rVV10": {"program": "VASP, shifted towards our DFT code", "charge": 0, "energy_eV": 4.52}, "HSE06": {"program": "our DFT code", "charge": 1, "energy_eV": 4.72, "by_charge_with_fermi_level_at_valence_band_top_eV": {"+1": 4.28, "0": 4.76, "−1": 5.52}}, "rev-vdW-DF2": {"program": "VASP, shifted towards our DFT code", "charge": 0, "energy_eV": 3.98}, "agreement": {"on_the_sign": "they agree", "spread_eV": 0.74, "spread_as_percent_of_the_mean_size": 17}}, "explaining_quantities": {"about": "These are for the first supercell, and the charges that came out stable, except those whose energy is only an estimate. Each functional relaxes from the last one's structure, and stops once it's predicted to gain under 8 meV more (16 in r²SCAN, after its first step), so distances may be a few hundredths of an Å off its own minimum, or still the last one's. One k-point can split bonds that should be equal, by as much as 6% for a soft centre in a narrow gap, and so a splitting of that size doesn't show a real distortion. A guest's move off its site may be false too. Orbitals are Kohn–Sham ones at the supercell's one k-point, which misses the band edges, and count from that functional's own valence-band top with no correction for the cell's charge, so they aren't transition levels. The nearest atoms needn't all be bonded.", "host_band_edges_on_r²SCAN+rVV10's_structure_with_the_mean_potentials_aligned": {"r²SCAN+rVV10": {"valence_band_top_eV": 0.0, "conduction_band_bottom_eV": 0.5}, "HSE06": {"valence_band_top_eV": -0.2, "conduction_band_bottom_eV": 0.67}}, "host_static_permittivity_in_r²SCAN_principal_values": [16.3, 16.3, 16.3], "r²SCAN+rVV10": {"moments_and_shares": "within VASP's atomic spheres", "nearest_atoms_of_the_replaced_atom_Å": {"Sb": [2.64, 2.64, 2.64, 2.64]}, "by_charge": {"+1": {"is_settled": false, "nearest_atoms_Å": {"Sb": [2.32, 2.32, 2.35, 2.35]}, "guest_off_its_site_Å": 0.04, "largest_move_of_a_host_atom_Å": 0.32, "the_cell's_moment_μB": 0, "highest_filled_orbital": {"eV": -0.2, "percent_on_the_guest": 1}, "lowest_empty_orbital": {"eV": 0.19, "percent_on_the_guest": 19}}, "0": {"nearest_atoms_Å": {"Sb": [2.33, 2.34, 2.35, 2.35]}, "guest_off_its_site_Å": 0.05, "largest_move_of_a_host_atom_Å": 0.34, "the_cell's_moment_μB": 1, "moment_on_the_guest_μB": 0.14, "highest_filled_orbital": {"eV": 0.06, "percent_on_the_guest": 18}, "lowest_empty_orbital": {"eV": 0.34, "percent_on_the_guest": 18}}, "-1": {"nearest_atoms_Å": {"Sb": [2.33, 2.34, 2.38, 2.38]}, "guest_off_its_site_Å": 0.09, "largest_move_of_a_host_atom_Å": 0.37, "the_cell's_moment_μB": 0, "highest_filled_orbital": {"eV": 0.23, "percent_on_the_guest": 18}, "lowest_empty_orbital": {"eV": 1.08, "percent_on_the_guest": 7}}}}, "HSE06": {"moments_and_shares": "Hirshfeld's and Voronoi's, in our DFT code", "nearest_atoms_of_the_replaced_atom_Å": {"Sb": [2.64, 2.64, 2.64, 2.64]}, "by_charge": {"+1": {"nearest_atoms_Å": {"Sb": [2.31, 2.31, 2.34, 2.34]}, "guest_off_its_site_Å": 0.04, "largest_move_of_a_host_atom_Å": 0.33, "the_cell's_moment_μB": 0, "highest_filled_orbital": {"eV": -0.27, "percent_on_the_guest": 1}, "lowest_empty_orbital": {"eV": 0.59, "percent_on_the_guest": 14}}, "0": {"no_atom_moved_in_this_functional": true, "nearest_atoms_Å": {"Sb": [2.33, 2.34, 2.35, 2.35]}, "guest_off_its_site_Å": 0.05, "largest_move_of_a_host_atom_Å": 0.34, "the_cell's_moment_μB": 1, "moment_on_the_guest_μB": 0.15, "highest_filled_orbital": {"eV": 0.18, "percent_on_the_guest": 14}, "lowest_empty_orbital": {"eV": 0.74, "percent_on_the_guest": 14}}, "-1": {"no_atom_moved_in_this_functional": true, "nearest_atoms_Å": {"Sb": [2.33, 2.34, 2.38, 2.38]}, "guest_off_its_site_Å": 0.09, "largest_move_of_a_host_atom_Å": 0.37, "the_cell's_moment_μB": 0, "highest_filled_orbital": {"eV": 0.32, "percent_on_the_guest": 14}, "lowest_empty_orbital": {"eV": 1.49, "percent_on_the_guest": 7}}}}, "DD-RSH-CAM": {"moments_and_shares": "Hirshfeld's and Voronoi's, in our DFT code", "nearest_atoms_of_the_replaced_atom_Å": {"Sb": [2.64, 2.64, 2.64, 2.64]}, "by_charge": {"+1": {"nearest_atoms_Å": {"Sb": [2.31, 2.31, 2.33, 2.33]}, "guest_off_its_site_Å": 0.04, "largest_move_of_a_host_atom_Å": 0.34, "the_cell's_moment_μB": 0, "highest_filled_orbital": {"eV": -0.23, "percent_on_the_guest": 1}, "lowest_empty_orbital": {"eV": 0.48, "percent_on_the_guest": 13}}, "0": {"nearest_atoms_Å": {"Sb": [2.32, 2.33, 2.34, 2.34]}, "guest_off_its_site_Å": 0.05, "largest_move_of_a_host_atom_Å": 0.35, "the_cell's_moment_μB": 1, "moment_on_the_guest_μB": 0.16, "highest_filled_orbital": {"eV": 0.08, "percent_on_the_guest": 13}, "lowest_empty_orbital": {"eV": 0.62, "percent_on_the_guest": 14}}, "-1": {"nearest_atoms_Å": {"Sb": [2.32, 2.33, 2.37, 2.37]}, "guest_off_its_site_Å": 0.1, "largest_move_of_a_host_atom_Å": 0.39, "the_cell's_moment_μB": 0, "highest_filled_orbital": {"eV": 0.21, "percent_on_the_guest": 13}, "lowest_empty_orbital": {"eV": 1.46, "percent_on_the_guest": 8}}}}}, "structure": {"host": {"relaxed_in": "r²SCAN+rVV10", "relaxed_by": "our DFT code", "cell": {"a": 6.105}, "sites": [["Ga", "4a", 0, 0, 0], ["Sb", "4c", 0.25, 0.25, 0.25]], "starting_structure": "a calculated one from the Materials Project"}, "defect_in_r²SCAN+rVV10": {"supercell_vectors_Å": [[9.157, 0.0, -9.157], [0.0, 9.157, -9.157], [9.157, 9.157, 0.0]], "the_16_nearest_atoms_from_the_guest_by_charge_Å": {"+1, not settled": [["Sb", -1.35, -1.31, 1.35], ["Sb", 1.36, -1.31, -1.35], ["Sb", -1.34, 1.38, -1.34], ["Sb", 1.34, 1.38, 1.35], ["Ga", -0.02, -2.98, -3.02], ["Ga", 0.03, -2.98, 3.02], ["Ga", -3.02, -2.99, -0.03], ["Ga", 3.03, -2.98, 0.04], ["Ga", -3.01, 0.08, 3.01], ["Ga", 3.02, 0.08, -3.01], ["Ga", -3.01, 0.01, -3.02], ["Ga", 3.01, 0.01, 3.02], ["Ga", -3.0, 3.04, 0.04], ["Ga", 3.0, 3.04, -0.03], ["Ga", 0.04, 3.05, -3.01], ["Ga", -0.04, 3.05, 3.01]], "0": [["Sb", -1.32, 1.41, -1.31], ["Sb", 1.33, 1.4, 1.33], ["Sb", -1.38, -1.29, 1.4], ["Sb", 1.41, -1.29, -1.37], ["Ga", 0.03, -2.96, -3.0], ["Ga", -3.01, -2.96, 0.02], ["Ga", -2.99, 0.05, -2.99], ["Ga", -0.01, -2.97, 3.02], ["Ga", 3.03, -2.97, -0.01], ["Ga", 3.01, 0.03, 3.0], ["Ga", 0.03, 3.05, -2.99], ["Ga", -2.99, 3.05, 0.04], ["Ga", 3.01, 3.04, -0.02], ["Ga", -0.02, 3.04, 3.01], ["Ga", -3.02, 0.05, 3.03], ["Ga", 3.03, 0.05, -3.02]], "-1": [["Sb", -1.3, 1.45, -1.28], ["Sb", 1.32, 1.42, 1.31], ["Sb", -1.41, -1.26, 1.45], ["Sb", 1.46, -1.26, -1.4], ["Ga", 0.08, -2.92, -2.99], ["Ga", -3.0, -2.92, 0.08], ["Ga", -2.96, 0.1, -2.96], ["Ga", -0.05, -2.93, 3.03], ["Ga", 3.04, -2.93, -0.04], ["Ga", 2.99, 0.08, 2.99], ["Ga", 0.02, 3.07, -2.97], ["Ga", -2.98, 3.07, 0.03], ["Ga", 0.0, 3.06, 3.0], ["Ga", 3.0, 3.06, -0.01], ["Ga", 3.06, 0.04, -3.03], ["Ga", -3.04, 0.04, 3.06]]}}}, "notes": {"on all the methods": ["Charges from +1 to −3 were calculated, in a supercell of 54 atoms whose images lie 12.9 Å apart. There, at one mean-value k-point, away from Γ, VASP relaxed 43 defect structures with PBEsol, and then, with r²SCAN+rVV10, the best at each charge that the defect held. A relaxation stops, often at its first step in the second functional, once it is predicted to gain under 4 meV more in the first or 8 meV in the second (16 after its first step), and that gain is counted. One that runs out of steps may have up to 50 meV left. The size correction (after Kumagai and Oba) uses a static permittivity of 16.3. Across a direct gap of only 0.53 eV that permittivity may be too large, and so the correction too small. Of the structures in PBEsol, 20 began from random distortions, at charges of +1, 0 and −1. Where PBEsol left other forms near the best there, the lowest few were relaxed in r²SCAN+rVV10 too. Last, one in PBEsol began from the best structure of a nearby charge. That stage found no clearly lower state that is counted.", "No sure result came of the search for a distortion that traps an electron at a charge of +1, so a lower state at a charge of 0 may have been missed.", "Only the nearest neighbours are listed, so longer bonds may be left out.", "Every value leaves out spin–orbit coupling, which in r²SCAN+rVV10 narrows the host's gap by 0.22 eV (42%).", "The host was relaxed with its symmetry kept. On a coarser k-mesh that both codes took, VASP's gap with the supercell's PAW files differs from our DFT code's in HSE06 by +0.007 eV (+0.8%), and in DD-RSH-CAM by +0.060 eV (+5.9%). The conduction-band bottom is set by our DFT code's gap, so depths below it from VASP's cells would change by as much against VASP's own.", "DD-RSH-CAM's share of exact exchange comes from the electronic permittivity in r²SCAN, and wasn't made self-consistent. Fitted to the screening in the random-phase approximation on r²SCAN's bands, its inverse range is 1.16 Å⁻¹.", "The search can still miss a lower structure. In 91 settled defects of a random sample, twelve further random starting structures at each charge that they held lowered the least energy at some Fermi level by over 0.1 eV in 11, in r²SCAN's first supercell. The median of those falls was 0.4 eV (17% of the gap), and the largest 1.9 eV. Counting unstable charges too, 27 of 424 states fell by over 0.1 eV. This record's values include no such further random structures.", "To scale any error here, 0.1 eV is 11% of this crystal's gap in HSE06. The tests and other runs of ours that the methods' notes cite mostly used earlier builds of the programs."], "on r²SCAN+rVV10": ["Aligned by the mean electrostatic potential, HSE06's valence-band top lies 0.20 eV below r²SCAN+rVV10's, and its conduction-band bottom 0.18 eV above r²SCAN+rVV10's, whose gap is 0.50 eV with the supercell's settings. Unless it is said below, a deep level stays put while those edges move, so its depth changes by that edge's shift.", "With r²SCAN+rVV10, VASP also relaxed the states that are stable or nearly so in a larger supercell, of 128 atoms whose images lie 17.3 Å apart, and corrected them likewise. That changed their energies by −0.19 eV at +1, −0.02 eV at 0 and +0.13 eV at −1. In that cell they and the perfect crystal were last relaxed with four k-points in place of one, which by itself changed their energies by up to 0.07 eV. The results include those changes, while the structures and the relaxation that follows a capture are the first cell's. Any other charge takes the change of the nearest one that was repeated. Counting from the valence-band top, the first cell alone gave (+1/0) at 0.23 eV; (0/−1) at 0.56 eV. Not all of that is settled. A still larger cell might move (+1/0) and (0/−1) by up to as much again, either way.", "At a charge of +1, it has 4 Sb at 2.32 to 2.35 Å, where Ga had 4 Sb at 2.64 Å. At a charge of 0, with one unpaired electron, it has 4 Sb at 2.35 Å, where Ga had 4 Sb at 2.64 Å. At a charge of −1, it has 4 Sb at 2.33 to 2.38 Å, where Ga had 4 Sb at 2.64 Å.", "The following capture's numbers are only for information, and aren't settled, since the energy of one of its two charges isn't. At a charge of +1 the defect can capture an electron from the conduction-band bottom, which frees 0.48 eV. The atoms then move, by 1.8 amu^½ Å in mass-weighted distance, and give 0.11 eV to phonons, so the emission peaks at 0.36 eV. By the forces that set off that motion, the phonons' mean energy is 21 meV, and so the Huang–Rhys factor is 5.5. That makes the band 0.11 eV wide at half its height in the cold, and 0.19 eV at 300 K. The two states' parabolas cross 0.29 eV up, which is the classical barrier to capture without light. Any error in HSE06's gap passes into these energies.", "These further numbers aren't settled. At a charge of 0 the search for a trapped electron found one that is bound by 0.58 eV, but only 18% of it lies on its leading atom. The distortion that traps the electron costs 0.08 eV, so that its light would peak at 0.21 eV.", "These numbers aren't settled, and are only for information. With the Fermi level at the valence-band top, the formation energy came out at 3.70 eV at a charge of +1. Counted from the valence-band top, the runs put the level (+1/0) at 0.40 eV.", "With the Fermi level at the valence-band top, the formation energy is 7.93 eV at a charge of −3. By these runs that charge is never stable, and in a larger cell the defect may not keep it.", "The energy at a charge of +1 and the levels beside it aren't settled, since they turn on whether one of its orbitals shifts with a band edge from r²SCAN to HSE06. At a charge of −2, where it isn't stable, the last carriers may be the band's own, which only so small a cell holds near the defect. The level (0/−1) lies inside r²SCAN's own conduction band, and would leave the gap if it moved with that edge to HSE06's.", "The chemical potentials rest on energies at 0 K in r²SCAN+rVV10, by our DFT code, of the elements, the host and any competing phases, each relaxed within its symmetry and searched for lower magnetic states in small cells. Those phases were picked from lists of known and predicted crystals by earlier calculations and learned potentials' estimates, so one may have been missed. Unmeasured cells that seem to be only the host with a little of the guest weren't counted."], "on HSE06": ["Our DFT code then relaxed the perfect cell and five of the defect's structures in HSE06, on the same lattice but without dispersion forces. The perfect cell's atoms hardly moved. The valence-band top is the perfect cell's highest level, moved by HSE06's step from its k-point to the true top, and the gap of 0.9 eV is HSE06's by our DFT code.", "At each structure's end our DFT code searched for a lower electronic state, with the net spin free. The atoms were held in that search, so it can miss a state that is lower only once they have moved. For the states that count it found none more than 0.03 eV lower.", "With r²SCAN+rVV10, VASP also relaxed the states that are stable or nearly so in a larger supercell, of 128 atoms whose images lie 17.3 Å apart, and corrected them likewise. That changed their energies by −0.19 eV at +1, −0.02 eV at 0 and +0.13 eV at −1. In that cell they and the perfect crystal were last relaxed with four k-points in place of one, which by itself changed their energies by up to 0.07 eV. HSE06 wasn't run in that cell, and its energies at those charges are given the same changes. A still larger cell might move a level by up to as much again, either way. Any other charge takes the change of the nearest one that was repeated.", "As the Fermi level rises through the gap, the defect's charge goes from +1 to 0, then −1. (+1/0) lies 0.48 eV above the valence-band top and 0.40 eV below the conduction-band bottom. (0/−1) lies 0.75 eV above the valence-band top and 0.13 eV below the conduction-band bottom.", "Counting from the valence-band top, the study from r²SCAN+rVV10's energies, in the same gap, has (+1/0) at 0.40 eV; (0/−1) at 0.70 eV. Not all of that study's levels are settled.", "At a charge of +1, it has 4 Sb at 2.31 to 2.34 Å, where Ga had 4 Sb at 2.64 Å. At a charge of 0, with one unpaired electron and 56% of the atoms' spin on one C and four Sb, it has 4 Sb at 2.35 Å, where Ga had 4 Sb at 2.64 Å. At a charge of −1, it has 4 Sb at 2.33 to 2.38 Å, where Ga had 4 Sb at 2.64 Å.", "The defect's own relaxation in HSE06 gained 0.00 eV at +1, 0.00 eV at 0, 0.00 eV at −1, 0.00 eV at −2 and 0.01 eV at −3.", "At a charge of 0 the defect can capture a hole from the valence-band top, which frees 0.48 eV. The atoms then move, by 1.8 amu^½ Å in mass-weighted distance, and give 0.11 eV to phonons, so the emission peaks at 0.37 eV. By the forces that set off that motion, the phonons' mean energy is 22 meV, and so the Huang–Rhys factor is 5.0. That makes the band 0.11 eV wide at half its height in the cold, and 0.18 eV at 300 K. The two states' parabolas cross 0.33 eV up, which is the classical barrier to capture without light. Any error in HSE06's gap passes into these energies. Stiff modes rule the phonons' mean energy, so the Huang–Rhys factor is a lower bound. This hybrid's light, as it's calculated here, wasn't checked against measurement."], "on DD-RSH-CAM": ["Our DFT code then relaxed the perfect cell and five of the defect's structures in DD-RSH-CAM, on the same lattice but without dispersion forces. The perfect cell's atoms hardly moved. The valence-band top is the perfect cell's highest level, moved by DD-RSH-CAM's step from its k-point to the true top, and the gap of 1.0 eV is DD-RSH-CAM's by our DFT code. DD-RSH-CAM's share of exact exchange falls from 100% at short range to 7% at long range, which is the inverse of the crystal's electronic permittivity, and is half way between at 0.4 Å.", "At each structure's end our DFT code searched for a lower electronic state, with the net spin free. The atoms were held in that search, so it can miss a state that is lower only once they have moved. For the states that count it found none more than 0.03 eV lower.", "With r²SCAN+rVV10, VASP also relaxed the states that are stable or nearly so in a larger supercell, of 128 atoms whose images lie 17.3 Å apart, and corrected them likewise. That changed their energies by −0.19 eV at +1, −0.02 eV at 0 and +0.13 eV at −1. In that cell they and the perfect crystal were last relaxed with four k-points in place of one, which by itself changed their energies by up to 0.07 eV. DD-RSH-CAM wasn't run in that cell, and its energies at those charges are given the same changes. A still larger cell might move a level by up to as much again, either way. Any other charge takes the change of the nearest one that was repeated.", "As the Fermi level rises through the gap, the defect's charge goes from +1 to 0, then −1. (+1/0) lies 0.39 eV above the valence-band top and 0.62 eV below the conduction-band bottom. (0/−1) lies 0.66 eV above the valence-band top and 0.35 eV below the conduction-band bottom.", "Counting from the valence-band top, the study from r²SCAN+rVV10's energies, in HSE06's gap of 0.9 eV, has (+1/0) at 0.40 eV; (0/−1) at 0.70 eV. That puts (+1/0) 0.48 eV and (0/−1) 0.18 eV below HSE06's conduction-band bottom. Not all of that study's levels are settled.", "At a charge of +1, it has 4 Sb at 2.31 to 2.33 Å, where Ga had 4 Sb at 2.64 Å. At a charge of 0, with one unpaired electron and 56% of the atoms' spin on one C and four Sb, it has 4 Sb at 2.33 Å, where Ga had 4 Sb at 2.64 Å. At a charge of −1, it has 4 Sb at 2.32 to 2.37 Å, where Ga had 4 Sb at 2.64 Å.", "The defect's own relaxation in DD-RSH-CAM gained 0.01 eV at +1, 0.01 eV at 0, 0.01 eV at −1, 0.01 eV at −2 and 0.01 eV at −3.", "At a charge of +1 the defect can capture an electron from the conduction-band bottom, which frees 0.62 eV. The atoms then move, by 1.9 amu^½ Å in mass-weighted distance, and give 0.08 eV to phonons, so the emission peaks at 0.54 eV. They relax too little within the cell for the phonons' energy to be told from noise, but by a classical estimate the band is 0.15 eV wide at half its height at 300 K. As it came, that energy is 21 meV, for a Huang–Rhys factor of 3.8, which is only for information. The two states' parabolas cross 0.92 eV up, which is the classical barrier to capture without light. Any error in DD-RSH-CAM's gap passes into these energies. With so little relaxation the barrier can't be told from noise either. This hybrid's light, as it's calculated here, wasn't checked against measurement."]}, "run_times": ["HSE06 single point, with a search for lower states, in our DFT code (54 atoms): 16 s on one H200.", "HSE06 relaxation, with a search for lower states, in our DFT code (54 atoms): 11 s on one H200.", "HSE06 band edges of the host in our DFT code (2 atoms): 6 s on 16 vCPUs (AMD EPYC).", "HSE06 relaxation, with a search for lower states, in our DFT code, 5 runs (54 atoms): 265 to 2,103 s each on 8 vCPUs (AMD EPYC, Intel Xeon).", "DD-RSH-CAM single point, with a search for lower states, in our DFT code (54 atoms): 22 s on one H100.", "DD-RSH-CAM relaxation, with a search for lower states, in our DFT code (54 atoms): 16 s on one H200.", "DD-RSH-CAM band edges of the host in our DFT code (2 atoms): 7 s on 16 vCPUs (AMD EPYC).", "DD-RSH-CAM relaxation, with a search for lower states, in our DFT code, 5 runs (54 atoms): 703 to 2,247 s each on 8 vCPUs (AMD EPYC, Intel Xeon).", "HSE06 single point, with a search for lower states, in our DFT code (54 atoms): 129 s on 8 vCPUs (AMD EPYC).", "DD-RSH-CAM single point, with a search for lower states, in our DFT code (54 atoms): 1,523 s on 8 vCPUs (Intel Xeon).", "HSE06 single point of a reference in our DFT code, 2 runs (4 atoms): 16 to 28 s each on 8 vCPUs (AMD EPYC).", "r²SCAN+rVV10 single point, with a search for lower states, in our DFT code, 4 runs (54 atoms): 44 to 94 s each on 8 vCPUs (AMD EPYC, Intel Xeon).", "r²SCAN+rVV10 single point of a reference in our DFT code, 2 runs (4 atoms): 3 to 4 s each on 8 vCPUs (AMD EPYC)."]}